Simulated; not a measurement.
{"formula": "CsTmZnSe3", "space_group": "Cmcm", "property": "relaxed structure and formation energy", "method": {"name": "r²SCAN+rVV10", "program": "our DFT code", "known_error": "On compounds with a large volume per atom in our tests, it missed measured formation enthalpies by 0.06 eV per atom and volumes by 1.7% on average. Its competing phases and elements may have used one too. Put on one zero, their energies agreed within 0.13 meV per atom in nine of ten, but about one magnetic run in fifty ended in another state."}, "notes": ["A learned potential took the relaxation's first steps, and DFT finished it. No distortion of lower symmetry was looked for, except any that an order of spins or orbitals brings, so the crystal may be unstable against one.", "The hull is built from a list of measured and predicted phases of these elements, in the same method. Most of those were relaxed by a learned potential and then loosely by DFT, which in a few left the potential's cell as it was.", "A label such as Se1 counts that element's sites, in the structure's order.", "The formation energy is relative to bcc Cs, hcp Tm (taken without spin, though weak 5d moments would lower that metal by about 25 meV per atom in r²SCAN with 4f frozen), hcp Zn and trigonal Se.", "Our list of phases has no other structure of this formula, so none was compared.", "Tm is calculated as trivalent, with its 4f electrons held in the core, so their moment and levels are left out. Its PAW file is pslibrary's, regenerated with an added f projector that was set by agreement with VASP.", "Holding 4f in the core leaves false steps in formation energy from one lanthanide to the next. The energy above the hull mostly cancels these steps. A frozen 4f shell overstates the lanthanides' contraction. In our r²SCAN tests against measured cells, insulators' volumes were typically 2% too large with Pr or Nd and 1 to 2% too small with Dy to Tm, against 0.5% too large with Y, La or Lu. Tm's empty 4f level may really lie below the conduction band, and narrow the gap.", "The gap in r²SCAN+rVV10 is usually too narrow, unless a real 4f level lies inside it."], "structure": {"cell": {"a": 4.08, "b": 15.806, "c": 10.761}, "sites": [["Cs", "4c", 0, 0.2583, 0.25], ["Tm", "4a", 0, 0, 0], ["Zn", "4c", 0, 0.5407, 0.25], ["Se", "4c", 0, 0.946, 0.25], ["Se", "8f", 0, 0.3822, 0.5556]], "relaxed_in": "r²SCAN+rVV10", "before_relaxation": {"source": "a measured one from the Crystallography Open Database", "space_group": "Cmcm", "cell": {"a": 4.104, "b": 15.825, "c": 10.818}, "sites": [["Cs", "4c", 0, 0.2587, 0.25], ["Tm", "4a", 0, 0, 0], ["Zn", "4c", 0, 0.5402, 0.25], ["Se", "4c", 0, 0.9454, 0.25], ["Se", "8f", 0, 0.3823, 0.5559]]}}, "values": {"formation_energy_eV_per_atom": -1.663, "energy_above_hull_meV_per_atom": 0, "band_gap_eV": 2.59, "gap_is_direct": false, "least_direct_gap_eV": 2.66, "density_g_per_cm3": 5.78, "volume_Å3_per_atom": 28.91, "magnetic_order_without_4f_moments": "none", "dimensions_of_bonding": 3, "is_polar": false, "nearest_neighbours_Å": {"Zn–Se": 2.42, "Tm–Se": 2.82, "Cs–Se": 3.6}, "neighbours": {"Cs": "8 Se (2 at 3.60, 4 at 3.67 and 2 at 3.83 Å)", "Tm": "6 Se (2 at 2.82 and 4 at 2.83 Å) [TmSe₆ octahedron]", "Zn": "4 Se (2 at 2.42 and 2 at 2.53 Å) [ZnSe₄ tetrahedron, angles 107 to 120°]", "Se1": "2 Zn at 2.53 Å (107° apart), 2 Tm at 2.82 Å and 2 Cs at 3.60 Å", "Se2": "1 Zn at 2.42 Å, 2 Tm at 2.83 Å and 3 Cs (2 at 3.67 and 1 at 3.83 Å)"}, "shortest_distances_of_other_pairs_Å": {"Tm–Zn": 3.44, "Cs–Zn": 4.0}, "lowest_mixture_of_other_formulas": [{"formula": "CsTmSe2", "space_group": "R-3m", "share_of_atoms": 0.667, "formation_energy_eV_per_atom": -2.029, "structure_is_by_analogy": true}, {"formula": "ZnSe", "space_group": "F-43m", "share_of_atoms": 0.333, "formation_energy_eV_per_atom": -0.828, "structure_is_from": "the Materials Project"}], "energy_above_that_mixture_meV_per_atom": -34}, "measured": ["Measured at 153 K: a = 4.104 Å, b = 15.825 Å and c = 10.818 Å (Mitchell et al., Inorganic Chemistry, 2002; COD 4317675). The relaxed volume is 1.2% smaller. In the measured cell, the relaxed fractional coordinates put every atom within 0.01 Å of its measured place.", "Measured: density 5.711 g/cm³ (orthorhombic, 153 K, calculated from lattice parameters).", "Measured: density 5.711 g/cm³ (orthorhombic, 153 K, X-ray density from lattice parameters).", "Measured: density 5.711 g/cm³ (orthorhombic, 153 K, calculated from X-ray cell).", "Measured: volume 29.27 Å³/atom (153 K, diffraction)."], "notes_on_the_results": {"notes": ["Through its 6 Se, Tm shares edges with 2 Tm and 4 Zn, and corners with 2 Tm (Tm–Se–Tm 145°). Through its 4 Se, Zn shares edges with 4 Tm, and corners with 2 Zn (Zn–Se–Zn 107°). That count leaves out Cs.", "The relaxed crystal is itself among the listed phases, one from the Materials Project, and the Materials Project or the COD lists a sample in its space group.", "No moments survive from a start with parallel spins.", "The band gap is indirect, from Γ to the zone-boundary point k = (0, 1, 0). The least direct gap lies at Γ. Here k is in the reciprocal axes of the conventional cell."]}, "run_times": {"relaxation_and_ground_state": ["Our DFT code, r²SCAN+rVV10 single point, 2 runs (12 atoms): 21 s (48 k-points, spin-polarised) and 28 s (120 k-points) on 4 vCPUs (AMD EPYC).", "Our DFT code, r²SCAN+rVV10 relaxation (12 atoms, 48 k-points, 6 steps): 10 s on 16 vCPUs (AMD EPYC).", "Our DFT code, r²SCAN+rVV10 single point with band energies (12 atoms, 48 k-points, bands at 52 k-points): 10 s on 16 vCPUs (AMD EPYC).", "Our DFT code, r²SCAN+rVV10 single point with band energies (12 atoms, 48 k-points, bands at 8 k-points): 8 s on 4 vCPUs (AMD EPYC).", "Together these used 9.1 vCPU-minutes."]}}